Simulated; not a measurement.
{"reaction": "PH2(OSiMe3) → PH2 + OSiMe3", "what": "Loss of OSiMe3 from (trimethylsiloxy)phosphine as a radical, in the gas", "ligands": {"OSiMe3": "trimethylsiloxo"}, "about": "Each species is calculated as one uncharged molecule in vacuum, in its lowest form found, whatever its form in a real solid, liquid or vapour. Molecules are chosen to fill series, and some have never been made.", "series": ["Loss of OSiMe3 from MH2(OSiMe3) as a radical, in the gas", "Loss of X from PH2X as a radical, in the gas", "Loss of OSiMe3 from P(OSiMe3)Z2 as a radical, in the gas"], "method": {"program": "The DFT code, in Gaussian basis sets, with all electrons and scalar relativity (X2C).", "structures": "Shapes, conformers and spins were searched with the learned potential OrbMol-v2. The lowest few of each spin were then relaxed in PBE0-D3(BJ), which also gave the harmonic vibrations. That used x2c-TZVPPall on C and H, and the energies' basis on other atoms.", "energies": "Single points on those structures, each with a search for lower electronic states, in x2c-TZVPPall (quadruple zeta from K on) with added diffuse functions, and with no counterpoise correction. Open shells are unrestricted, and so is a singlet where that lowers it. Each species has the spin that is lowest in ωB97M-V, which is the main method. ωB97M(2) is a double hybrid.", "CCSD(T)": "On restricted Hartree–Fock orbitals, in x2c-TZVPPall, plus MP2's change on going to x2c-QZVPPall with added diffuse functions. Hf to Hg instead have cc-pwCVTZ-PP and cc-pwCVQZ-PP, with core potentials. The valence is correlated, with any shells just under it, and the rest is frozen. It isn't extrapolated to a complete basis.", "thermal_terms": "An ideal gas at 1 bar, of rigid rotors with PBE0-D3(BJ)'s unscaled harmonic vibrations. The entropy of modes under about 100 cm⁻¹ is damped by Grimme's formula. Only one conformer counts, so entropies and free energies of floppy molecules are rough. All the methods share these terms, and the spin–orbit shift.", "charges_and_bond_orders": "Intrinsic charges and spin populations come from the DFT code's own form of intrinsic atomic orbitals, and bond orders are Wiberg–Mayer indices in similar orbitals.", "spin_orbit_coupling": "Only degenerate radicals' first-order lowering is counted, from their PBE0 orbitals, or for a free atom from the DFT code's built-in PBE atom."}, "check_against_measurements": "This reaction counts as unchecked, as the check had too few cases like it. On 36 measured main-group bond enthalpies (nearly all to H, halogens or alkyls, and none of them to Ga or In), ωB97M-V is off by a mean of 10 kJ/mol (3.1%), and passes the marks that were set beforehand.", "check_of_the_search": "Of 139 random reactions that were searched again, with 2.5 times the effort and other random starts, 0 of 263 species and 2 of 32 saddles came out over 4 kJ/mol lower. The largest fall in a barrier was 41 kJ/mol (13%). The reaction enthalpies moved by a mean of 0.1 kJ/mol (0.04%). That leaves out 1 whose repeat hadn't ended.", "products_less_reactants": {"enthalpy_at_298_K_kJ_per_mol": {"ωB97M-V": 389.6, "PBE0-D3(BJ)": 370.7, "r²SCAN-D4": 357.1, "ωB97M(2)": 391.5, "CCSD(T)": 387.5}, "agreement": "The 5 values agree on its sign. They span 34 kJ/mol, or 9% of ωB97M-V's.", "its_parts_kJ_per_mol": {"ωB97M-V electronic energy": 404.5, "spin–orbit shift": -0.7, "PBE0-D3(BJ) zero-point energy": -18.7, "heating to 298 K": 4.6}, "PBE0-D3(BJ)_entropy_at_298_K_J_per_mol_K": 164, "ωB97M-V_Gibbs_energy_at_1_bar_kJ_per_mol": {"298 K": 341, "500 K": 306, "700 K": 272}, "D3(BJ)_dispersion's_part_of_PBE0's_value_kJ_per_mol": 10.8}, "the_broken_bond_in_PBE0-D3(BJ)": {"ligand": "OSiMe3", "distances_Å": {"P–O": 1.63}, "bond_order": 0.85, "relaxed_force_constant_N_per_m": 443, "ligand's_intrinsic_charge_e": -0.39, "ligand's_Bader_charge_e": -0.76, "electronic_energy_to_part_the_unrelaxed_fragments_kJ_per_mol": 387, "their_relaxation_afterwards_kJ_per_mol": {"the rest": 0, "the ligand": -2}}, "ceilings_on_the_rate": {"method": "A rough ceiling, as no path was searched: the equilibrium constant, times the rate at which the two products would rejoin if every collision of hard spheres 5 Å across did so, and at most kT/h. A barrier to rejoining, a change of spin or the need to line up makes the real rate lower, perhaps by powers of ten. It's the forward rate alone, in the high-pressure limit, so a small molecule at a reactor's pressure can be far slower, and a surface far faster. The rates aren't checked against measurements, and an error of 10 kJ/mol changes one 8-fold at 300 °C. The methods share their entropies, whose error can be tenfold too, and isn't in the spread.", "200 °C": {"log10_of_the_rate_per_s": {"ωB97M-V": -24.4, "PBE0-D3(BJ)": -22.3, "r²SCAN-D4": -20.8, "ωB97M(2)": -24.6, "CCSD(T)": -24.2}, "spread_across_methods_in_powers_of_ten": 3.8, "in_ωB97M-V": {"set_by": "the products' parting", "ΔH_kJ_per_mol": 390, "log10_of_the_prefactor_of_exp(−ΔH/RT)_per_s": 18.6}}, "300 °C": {"log10_of_the_rate_per_s": {"ωB97M-V": -16.9, "PBE0-D3(BJ)": -15.2, "r²SCAN-D4": -13.9, "ωB97M(2)": -17.1, "CCSD(T)": -16.7}, "spread_across_methods_in_powers_of_ten": 3.1, "in_ωB97M-V": {"set_by": "the products' parting", "ΔH_kJ_per_mol": 389, "log10_of_the_prefactor_of_exp(−ΔH/RT)_per_s": 18.6}}, "400 °C": {"log10_of_the_rate_per_s": {"ωB97M-V": -11.6, "PBE0-D3(BJ)": -10.2, "r²SCAN-D4": -9.1, "ωB97M(2)": -11.8, "CCSD(T)": -11.5}, "spread_across_methods_in_powers_of_ten": 2.7, "in_ωB97M-V": {"set_by": "the products' parting", "ΔH_kJ_per_mol": 388, "log10_of_the_prefactor_of_exp(−ΔH/RT)_per_s": 18.5}}}, "species": [{"species": "PH2(OSiMe3)", "name": "(trimethylsiloxy)phosphine", "formula": "C3H11OPSi", "spin": "singlet", "starts_relaxed": {"by the learned potential": 32, "by DFT, until clearly higher": 2}, "in_PBE0-D3(BJ)": {"bonds_to_the_centre": [{"ligand": "H", "count": 2, "distances_Å": {"P–H": 1.431}, "bond_order": 0.94, "relaxed_force_constant_N_per_m": 306, "ligand's_intrinsic_charge_e": -0.05}, {"ligand": "OSiMe3", "count": 1, "distances_Å": {"P–O": 1.63}, "bond_order": 0.85, "relaxed_force_constant_N_per_m": 443, "ligand's_intrinsic_charge_e": -0.39}], "angles_degrees": {"H–P–H": [91], "H–P–O": [101]}, "centre's_charge_e": {"intrinsic": 0.5, "Bader": 1.83}, "dipole_moment_D": 1.92, "highest_filled_level_eV": -7.07, "orbital_gap_eV": 6.69, "zero_point_energy_kJ_per_mol": 349.4, "entropy_at_298_K_J_per_mol_K": 416, "strongest_harmonic_infrared_bands_[cm⁻¹,km/mol]": [[862, 191], [963, 402], [1001, 170], [1277, 132], [2317, 193]], "atoms_Å": "P 0.000 0.000 0.000; H 0.437 -0.129 -1.357; H -0.673 1.224 -0.313; C -3.506 -2.692 -0.264; Si -2.544 -1.283 -1.002; C -3.563 0.278 -1.063; C -1.902 -1.712 -2.699; O -1.250 -1.047 0.027; H -2.891 -3.592 -0.203; H -4.386 -2.924 -0.869; H -3.844 -2.445 0.744; H -4.436 0.139 -1.705; H -3.918 0.553 -0.067; H -2.990 1.117 -1.462; H -1.314 -0.897 -3.125; H -2.732 -1.912 -3.381; H -1.272 -2.603 -2.666"}}, {"species": "PH2", "name": "phosphorus dihydride", "formula": "H2P", "spin": "doublet", "⟨S²⟩_in_ωB97M-V": 0.753, "starts_relaxed": {"by the learned potential": 8, "by DFT, until clearly higher": 3}, "in_PBE0-D3(BJ)": {"bonds_to_the_centre": [{"ligand": "H", "count": 2, "distances_Å": {"P–H": 1.423}, "bond_order": 1.0, "relaxed_force_constant_N_per_m": 329, "ligand's_intrinsic_charge_e": 0.01}], "angles_degrees": {"H–P–H": [91]}, "centre's_charge_e": {"intrinsic": -0.02, "Bader": 1.03}, "centre's_intrinsic_spin_population": 1.05, "dipole_moment_D": 0.58, "highest_filled_level_eV": -7.24, "orbital_gap_eV": 4.13, "zero_point_energy_kJ_per_mol": 35.3, "entropy_at_298_K_J_per_mol_K": 213, "strongest_harmonic_infrared_bands_[cm⁻¹,km/mol]": [[1116, 17], [2388, 48], [2398, 57]], "atoms_Å": "P 0.000 0.000 0.000; H -0.328 -0.285 1.355; H 1.155 -0.830 0.067"}}, {"species": "OSiMe3", "name": "trimethylsiloxyl radical", "formula": "C3H9OSi", "smiles": "C[Si](C)(C)[O]", "spin": "doublet", "⟨S²⟩_in_ωB97M-V": 0.754}], "run_times": ["search over shapes, conformers and spins, with the learned potential OrbMol-v2, 3 runs (3 to 17 atoms): 6 to 45 s each on 4 vCPUs (AMD EPYC).", "PBE0-D3(BJ) relaxations and vibrations, in the DFT code (17 atoms): 103 s on 8 vCPUs (AMD EPYC).", "single points in four functionals, with PBE0's charges and bond orders, in the DFT code (17 atoms): 83 s on 8 vCPUs (AMD EPYC).", "PBE0-D3(BJ) relaxations and vibrations, in the DFT code, 2 runs (3 to 14 atoms): 12 to 65 s each on 4 vCPUs (AMD EPYC).", "single points in four functionals, with PBE0's charges and bond orders, in the DFT code, 2 runs (3 to 14 atoms): 11 to 90 s each on 4 vCPUs (AMD EPYC).", "CCSD(T) in a triple-zeta basis, and MP2 in a quadruple-zeta one, in the DFT code, 2 runs (14 to 17 atoms): 104 to 172 s each on 16 vCPUs (AMD EPYC).", "CCSD(T) in a triple-zeta basis, and MP2 in a quadruple-zeta one, in the DFT code (3 atoms): 4 s on 4 vCPUs (AMD EPYC).", "PBE0-D3(BJ) single points of the two unrelaxed fragments, in the DFT code (14 atoms): 15 s on 4 vCPUs (AMD EPYC)."]}